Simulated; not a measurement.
{"formula": "KLaSi(CN2)4", "space_group": "P2_12_12", "property": "effective masses", "method": {"name": "r²SCAN without spin–orbit coupling or phonons, as the bare bands' conductivity masses, averaged over each edge's carriers at 300 K", "program": "The DFT code and BoltzTraP2 26.3.1"}, "notes": ["A carrier's mass is the harmonic mean over directions.", "The distance to the next band is the least at one k-point, among the states within 0.1 eV of the edge.", "Values are capped at 50 mₑ. A heavier mass is only rough, and the interpolation's noise can make it far too light.", "Coordinates of k are in the reciprocal axes of the conventional cell.", "The remaining notes are on the crystal's structure and ground state.", "The gap in r²SCAN is typically 20 to 30% too narrow, by our tests."], "caution": "Some of these results are doubtful; see the notes after them.", "structure": {"cell": {"a": 7.581, "b": 9.511, "c": 6.901}, "sites": [["K", "2a", 0, 0, 0.0812], ["La", "2b", 0, 0.5, 0.7409], ["Si", "2b", 0, 0.5, 0.2473], ["C", "4c", 0.1709, 0.2707, 0.3643], ["C", "4c", 0.2141, 0.7, 0.1258], ["N", "4c", 0.0999, 0.3873, 0.4059], ["N", "4c", 0.1365, 0.5858, 0.0873], ["N", "4c", 0.2106, 0.3073, 0.8462], ["N", "4c", 0.2364, 0.1604, 0.3291]], "relaxed_in": "r²SCAN", "starting_structure": "a calculated one from the Materials Project"}, "values": {"electron_mass_mₑ": 3.6, "electron_masses_by_direction_mₑ": {"along b": 1.9, "along a": 3.6, "along c": "over 50"}, "electron_density_of_states_mass_mₑ": 8.3, "effective_density_of_conduction_states_at_300_K_per_cm3": 5.9e+20, "conduction_bottom_at": "near k = (0, 0.44, 0)", "distance_to_the_next_conduction_band_eV": 0.0, "hole_mass_mₑ": 4.1, "hole_masses_by_direction_mₑ": {"along b": 2.7, "along a": 3.1, "along c": 22}, "hole_density_of_states_mass_mₑ": 4.5, "effective_density_of_valence_states_at_300_K_per_cm3": 2.4e+20, "valence_top_at": "Γ", "distance_to_the_next_valence_band_eV": 0.04}, "ground_state": {"method": "r²SCAN", "program": "dft", "energy_above_hull_meV_per_atom": 27, "magnetic_order": "none"}, "notes_on_the_results": {"notes": ["Electrons, whose edge lies at a point near k = (0, 0.44, 0): 1.86 mₑ along b, 3.60 along a and 52 along c, with a harmonic mean of 3.59. Their density-of-states mass, with all bands and valleys, is 8.25 mₑ. At the edge's own wavevector, the next band lies 0.01 eV higher. Among the states within 0.1 eV of the edge, that vertical distance falls to zero.", "HSE06 puts the conduction bottom at zone-boundary point k = (0, 0.5, 0.5), so the electrons' masses may differ from these."], "on_the_method": {"known_error": "We have no test on bands as narrow as its electrons' and holes', whose masses depend strongly on the functional, and whose real carriers often hop as small polarons."}}, "run_times": {"this_property": ["r²SCAN single point with band energies, 5 runs (30 atoms, 24 k-points): from 20 s (bands at 30 k-points) to 78 s (bands at 320 k-points) on 16 vCPUs (AMD EPYC), summing to 4.8 min.", "r²SCAN single point with band energies (30 atoms, 24 k-points, bands at 1 k-point): 31 s on 4 vCPUs (AMD EPYC).", "BoltzTraP2, band interpolation and Boltzmann transport (30 atoms, 21 bands, 425 irreducible k-points): 7 s on 4 vCPUs (AMD EPYC).", "Together these used 79 vCPU-minutes."]}}